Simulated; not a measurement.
{"formula": "KUBr6", "space_group": "C2/m", "property": "effective masses", "method": {"name": "r²SCAN+rVV10 without spin–orbit coupling or phonons, as the bare bands' conductivity masses, averaged over each edge's carriers at 300 K", "program": "The DFT code and BoltzTraP2 26.3.1"}, "notes": ["A carrier's mass is the harmonic mean over directions.", "The distance to the next band is the least at one k-point, among the states within 0.1 eV of the edge.", "The moments are held in their order, which a real crystal may have lost at 300 K. Another order, even of nearly the same energy, can halve or double a heavy mass.", "Values are capped at 50 mₑ. A heavier mass is only rough, and the interpolation's noise can make it far too light.", "In reality an actinide's 5f bands are much changed by spin–orbit coupling and by correlation, which are left out, so the figures for any edge that is made of them are only a rough guide.", "The remaining notes are on the crystal's structure and ground state.", "A partly filled 5f shell has several states in r²SCAN, and a calculation can end in one that is up to 0.1 eV per atom above the lowest, with another gap and another ranking of the magnetic orders.", "The ground state's moments on uranium are the spins alone, without the orbital moments that spin–orbit coupling brings. The real moments on uranium, and their order, may be quite different, or they may vanish.", "r²SCAN puts the filled 5f levels of uranium too high and the empty ones too low, so the real gap may be much wider than r²SCAN's, as it was by 1.5 to 2 eV in our tests of three dioxides.", "With spin–orbit coupling a gap in r²SCAN+rVV10 is usually too narrow, so it needn't be nearer the real one than the gap without.", "r²SCAN+rVV10 can choose the wrong magnetic order, or give one to a crystal that really has none."], "caution": "Some of these results are doubtful; see the notes after them.", "structure": {"cell": {"a": 7.994, "b": 11.066, "c": 6.749, "beta": 104.19}, "sites": [["K", "2a", 0, 0, 0], ["U", "2d", 0, 0.5, 0.5], ["Br", "4i", 0.2224, 0, 0.6547], ["Br", "8j", 0.1479, 0.3293, 0.7692]], "relaxed_in": "r²SCAN+rVV10", "starting_structure": "a calculated one from the Alexandria database"}, "values": {"electron_mass_mₑ": 11, "electron_masses_by_direction_mₑ": {"at 12° from a": 5.0, "at 12° from the normal to the ab plane": 14, "along b": "over 50"}, "electron_mass_within_layers_mₑ": 7.4, "electron_density_of_states_mass_mₑ": 11, "effective_density_of_conduction_states_at_300_K_per_cm3": 9.1e+20, "distance_to_the_next_conduction_band_of_its_spin_eV": 0.0, "hole_mass_mₑ": "over 50", "hole_masses_by_direction_mₑ": {"along c": "over 50", "normal to the bc plane": "over 50", "along b": "over 50"}, "hole_mass_within_layers_mₑ": "over 50", "hole_density_of_states_mass_mₑ": 25, "effective_density_of_valence_states_at_300_K_per_cm3": 3.1e+21, "distance_to_the_next_valence_band_of_its_spin_eV": 0.31}, "ground_state": {"method": "r²SCAN+rVV10", "program": "dft", "energy_above_hull_meV_per_atom": 0, "magnetic_order": "antiferromagnetic"}, "notes_on_the_results": {"notes": ["Electrons: 5.03 mₑ at 12° from a, 14.1 at 12° from the normal to the ab plane and over 230 along b, with a harmonic mean of 11.0. Within the layers the mass runs from 5.03 mₑ at 12° from a to 14.1 at 12° from the normal to the ab plane, with a harmonic mean of 7.42. Their density-of-states mass, with all bands and valleys, is 10.9 mₑ. At the edge's own wavevector, the next band of its spin lies 0.12 eV higher. Among the states within 0.1 eV of the edge, that vertical distance falls to zero.", "Holes: 2700 mₑ along c, 85000 normal to the bc plane and over 100000 along b, with a harmonic mean of 7600. Within the layers the mass runs from 2700 mₑ along c to 83000 normal to the bc plane, with a harmonic mean of 5100. Their density-of-states mass, with all bands and valleys, is 25.1 mₑ. At the edge's own wavevector, the next band of its spin lies 0.55 eV lower. Among the states within 0.1 eV of the edge, that vertical distance falls to about 0.31 eV.", "The gap of these bands, 1.59 eV, is well under HSE06's, 2.77, so their edges may be other states than the real ones, or have other shapes.", "The magnetic cell is twice as large as the crystal's primitive cell. That folds the bands, so the next band can be the same one, brought from another wavevector."], "on_the_method": {"known_error": "We have no test on magnets or on bands as narrow as its electrons' and holes', whose masses depend strongly on the functional, and whose real carriers often hop as small polarons."}}, "run_times": {"this_property": ["r²SCAN+rVV10 single point with band energies, 5 runs (16 atoms, 72 k-points, spin-polarised): from 22 s (bands at 2 k-points) to 2.8 min (bands at 320 k-points) on 16 vCPUs (Intel Xeon), summing to 7.4 min.", "BoltzTraP2, band interpolation and Boltzmann transport (16 atoms, 24 bands, 198 irreducible k-points): 6 s on 4 vCPUs (AMD EPYC).", "Together these used 2.0 vCPU-hours."]}}